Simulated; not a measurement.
{"formula": "Rb2Ta3S6", "space_group": "Cmc2_1", "property": "electric field gradients and quadrupole couplings", "method": {"name": "r²SCAN", "program": "dft", "known_error": "In our tests on 74 crystals, 83 quadrupole couplings of various elements lay typically 10% from the measured ones, and within 25% four times in five, though small ones can be far off."}, "notes": ["The gradients are for atoms at rest. Vzz is the tensor's principal value of largest size. A coupling is the size of eQVzz/h, for the isotope's tabulated quadrupole moment Q (Stone, IAEA, INDC(NDS)-0833, 2021). A site's number counts its element's sites in the structure's order.", "Spin–orbit coupling is left out, which can move the gradients at and beside Ta. In our tests it moved some heavy elements' by next to nothing, and Bi's in Bi₂Se₃ by over half."], "values": {"sites": {"Rb1": {"Vzz_1e21_V_per_m2": -9.63, "asymmetry": 0.37, "Vzz_axis": "along c", "isotope": "87Rb", "quadrupole_coupling_size_MHz": 31.1, "highest_NQR_line_MHz": 15.9}, "Rb2": {"Vzz_1e21_V_per_m2": -9.68, "asymmetry": 0.33, "Vzz_axis": "along c", "isotope": "87Rb", "quadrupole_coupling_size_MHz": 31.2, "highest_NQR_line_MHz": 15.9}, "Ta1": {"Vzz_1e21_V_per_m2": -8.51, "asymmetry": 0.22, "isotope": "181Ta", "quadrupole_coupling_size_MHz": 652, "highest_NQR_line_MHz": 139}, "Ta2": {"Vzz_1e21_V_per_m2": -7.78, "asymmetry": 0.37, "isotope": "181Ta", "quadrupole_coupling_size_MHz": 596, "highest_NQR_line_MHz": 126}, "Ta3": {"Vzz_1e21_V_per_m2": -7.15, "asymmetry": 0.45, "isotope": "181Ta", "quadrupole_coupling_size_MHz": 548, "highest_NQR_line_MHz": 115}, "S1": {"Vzz_1e21_V_per_m2": -2.47, "asymmetry": 0.14, "isotope": "33S", "quadrupole_coupling_size_MHz": 4.15, "highest_NQR_line_MHz": 2.08}, "S2": {"Vzz_1e21_V_per_m2": -2.03, "asymmetry": 0.2, "isotope": "33S", "quadrupole_coupling_size_MHz": 3.41, "highest_NQR_line_MHz": 1.72}, "S3": {"Vzz_1e21_V_per_m2": -2.34, "asymmetry": 0.2, "isotope": "33S", "quadrupole_coupling_size_MHz": 3.93, "highest_NQR_line_MHz": 1.98}, "S4": {"Vzz_1e21_V_per_m2": -2.04, "asymmetry": 0.15, "isotope": "33S", "quadrupole_coupling_size_MHz": 3.42, "highest_NQR_line_MHz": 1.72}, "S5": {"Vzz_1e21_V_per_m2": -2.47, "asymmetry": 0.05, "isotope": "33S", "quadrupole_coupling_size_MHz": 4.14, "highest_NQR_line_MHz": 2.07}, "S6": {"Vzz_1e21_V_per_m2": -2.3, "asymmetry": 0.08, "isotope": "33S", "quadrupole_coupling_size_MHz": 3.85, "highest_NQR_line_MHz": 1.93}}}, "structure": {"cell": {"a": 3.428, "b": 17.485, "c": 16.424}, "sites": [["Rb", "4a", 0, 0.0474, 0], ["Rb", "4a", 0, 0.2896, 0.0038], ["Ta", "4a", 0, 0.0561, 0.2505], ["Ta", "4a", 0, 0.2774, 0.7508], ["Ta", "4a", 0, 0.3894, 0.2545], ["S", "4a", 0, 0.1639, 0.6611], ["S", "4a", 0, 0.1675, 0.1565], ["S", "4a", 0, 0.167, 0.3432], ["S", "4a", 0, 0.1673, 0.8474], ["S", "4a", 0, 0.4969, 0.8447], ["S", "4a", 0, 0.4991, 0.1588]], "relaxed_in": "r²SCAN", "starting_structure": "a guess, made by putting other elements into another crystal's structure, and relaxing or resizing it with learned potentials"}, "ground_state": {"method": "r²SCAN", "program": "dft", "energy_above_hull_meV_per_atom": 0, "magnetic_order": "none"}, "notes_on_the_results": {"notes": ["At Ta1, Ta2, Ta3, S1, S2, S3, S4, S5 and S6, a coarser mesh of k-points may change the gradient by up to a quarter, or by 0.04 × 10²¹ V/m² where it is small.", "The remaining notes are on the crystal's structure and ground state.", "The crystal's relaxation began in space group Cc with 22 atoms in the primitive cell, and ended within 0.03 Å of the higher symmetry of space group Cmc2_1.", "The ground state's Fermi level lies about 0.7 eV below a gap of about 1.0 eV, with 2 holes between them for every 22 atoms."]}, "run_times": {"this_property": ["r²SCAN single point with electric field gradients, 2 runs (22 atoms): 40 s (180 k-points) and 41 s (384 k-points) on 16 vCPUs."]}}